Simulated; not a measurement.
{"stack_from_the_bottom_up": "Si-terminated CoSi2(111) | IrAl(110)", "subject": "The electrical resistance and the adhesion of a clean, sharp join of two conductors, as at the floor of a via in a chip's wiring.", "series": ["Sharp joins with Si-terminated CoSi2(111) (what changes is the other conductor, and with it the match of the lattices)", "Sharp joins with IrAl(110) (what changes is the other conductor, and with it the match of the lattices)"], "method": {"structure": "Plane-wave PAW r²SCAN in our DFT code, at 0 K, with a smooth cutoff centred on 570 eV and no spin–orbit coupling. The slab has 176 atoms and 100 Å², with vacuum beyond it and a dipole correction. Its crystals share one plane lattice, at which each bulk was relaxed along the normal. Each lead's outer planes keep that bulk's spacing, and the upper ones move as one block. The rest was relaxed with 8 k-points in the plane and 0.2 eV of Gaussian smearing, without spin.", "search": "The learned potentials PET-MAD-XS and PET-MAD proposed forms, in 360 relaxations and short anneals. Those varied each crystal's translation and twin, and the number of each lead's atoms at its face (by whole formula units), which come from or go to its bulk. 2 of 2 independent searches ended within 0.01 J/m² of PET-MAD's lowest. r²SCAN relaxed 6 forms, and the lowest that kept both leads' crystals whole is given. The faces, their terminations and orientation, and the repeat were chosen, and not searched. The interfaces were kept sharp, so mixing and reaction weren't tried.", "resistance": "Landauer transmission at zero bias between two semi-infinite perfect crystals, from plane-wave PAW DFT in our DFT code, in r²SCAN, PBEsol, LAK (the meta-GGA of Lebeda, Aschebrock and Kümmel) and PBEsol+SOC (with spin–orbit coupling), all on one structure. The junction's potential comes from a slab of 328 atoms, with about 15 Å or more of each crystal, k-points that span 38 Å or more, a Gaussian smearing of 0.1 eV and no search for lower electronic states. Each crystal's potential comes from a bulk run of its own. The plane waves fade out smoothly around 570 eV in r²SCAN, 390 eV in PBEsol, 570 eV in LAK and 390 eV in PBEsol+SOC. The conductance per area, G, is averaged over the electrons' energies at 300 K, with the atoms at rest, and is summed over 573 inequivalent k-points in r²SCAN, which the program refined. With G₁ and G₂ the perfect crystals' ballistic conductances, the specific resistance is 1/G − (1/G₁ + 1/G₂)/2, a formula that takes the arriving electrons' directions to be randomised. 1 fΩ m² is 10⁻¹⁵ Ω m².", "adhesion": "The work of adhesion parts two materials. A bare lead is left with a perfect, pure face, for which any atoms come from or go to its bulk. Each half keeps the stack's plane lattice, and was shaken and relaxed by r²SCAN, with no search for reconstructions. The energies are single points with 18 k-points and 0.15 eV of smearing, extrapolated to none, each with a search for lower electronic states, which tries other magnetic orders in r²SCAN only. PBEsol and RPBE use r²SCAN's structures, scaled evenly to their own mean volume of the two leads."}, "checks_and_errors": {"resistance": "This method missed its lab check. On sharp joins of 27 pairs of elemental metals, the main method differed from the resistances measured in cold, mostly sputtered multilayers by a factor of 1.8 on average, with 16 too high, and several off by over threefold. A magnet counted by a quarter of the sum of its two spins' resistances. Without the 4 pairs that mix most in those samples the mean factor was 1.6. Where two pairs' measurements differ by over 75%, it ordered them rightly 83% of the time. Through a layer of h-BN it was many orders of magnitude under the one measurement, whose transferred sheet may not have been in clean contact. We found no usable measurement for a conducting liner, a residue or a compound's join. As a second code, SIESTA with TBtrans repeated 88 of our smaller junctions in PBEsol, on the same structures and by the same formula. Of those, 53 had a liner or residue, and 81 were drawn at random. It gave no result on 2 more. It hadn't finished 2 more. Our DFT code's whole resistance differed from SIESTA's by a median 1.9%, and by at most 17%.", "adhesion": "Works of adhesion missed our lab check, on 12 similar pairs, nearly all with Cu. Clean cells at 0 K differed from the measurements, most of which were made hot, by 99% of their size on average (10 too high).", "our_tests_of_these_stacks": "In 12 stacks, longer leads with refined k-points moved the resistance by under 4%, but by 9% through graphene. In eight, denser k-points moved the work by under 1%. Relaxing 4 Å more of each lead moved the work by up to 3%, and the resistance by up to 4% in six joins and by 5, 9 and 21% through three crystalline films. In 12 joins drawn at random, a search of twice the effort from another seed found a form over 0.01 J/m² lower once, by 0.02 J/m². Another orientation can change both values far more. ", "limits": "A real join is often rough, mixed or contaminated. A small repeat has no widely spaced misfit dislocations, and fixes the crystals' orientation and strain."}, "layers_in_r²SCAN": {"lower CoSi2": {"crystal": "fluorite", "surface_cells": 8, "principal_strains_in_the_plane_percent": [2.3, -0.5], "strain_along_the_normal_percent": -0.6}, "upper IrAl": {"crystal": "CsCl type", "surface_cells": 8, "principal_strains_in_the_plane_percent": [0.5, -2.2], "strain_along_the_normal_percent": 0.7, "least_angle_between_its_closest_rows_and_those_of_the_crystal_below_deg": 9}, "atoms_added_to_the_lower_and_the_upper_lead's_perfect_face": [0, 0]}, "resistance": {"by_method": {"r²SCAN": {"specific_resistance_fOhm_m2": 5.57, "conductance_per_fOhm_m2": 0.1287, "perfect_crystal's_ballistic_conductance_per_fOhm_m2": {"lower CoSi2": 0.813, "upper IrAl": 0.316}, "percent_of_channels_reflected": {"lower CoSi2": 84.2, "upper IrAl": 59.2}, "percent_that_must_reflect_for_want_of_a_channel_at_the_same_wavevector_of_this_cell": {"lower CoSi2": 61.0, "upper IrAl": 0.0}, "program's_estimate_of_the_k_sum's_error_in_the_conductance_percent": 0.9}, "PBEsol": {"specific_resistance_fOhm_m2": 5.05, "conductance_per_fOhm_m2": 0.1393, "perfect_crystal's_ballistic_conductance_per_fOhm_m2": {"lower CoSi2": 0.822, "upper IrAl": 0.33}, "percent_of_channels_reflected": {"lower CoSi2": 83.0, "upper IrAl": 57.8}, "percent_that_must_reflect_for_want_of_a_channel_at_the_same_wavevector_of_this_cell": {"lower CoSi2": 60.0, "upper IrAl": 0.0}, "change_in_the_resistance_on_every_other_k_point_percent": -5.4}, "LAK": {"specific_resistance_fOhm_m2": 6.63, "conductance_per_fOhm_m2": 0.1112, "perfect_crystal's_ballistic_conductance_per_fOhm_m2": {"lower CoSi2": 0.803, "upper IrAl": 0.288}, "percent_of_channels_reflected": {"lower CoSi2": 86.2, "upper IrAl": 61.4}, "percent_that_must_reflect_for_want_of_a_channel_at_the_same_wavevector_of_this_cell": {"lower CoSi2": 64.0, "upper IrAl": 0.0}, "change_in_the_resistance_on_every_other_k_point_percent": -1.2}, "PBEsol+SOC": {"specific_resistance_fOhm_m2": 5.46, "conductance_per_fOhm_m2": 0.1302, "perfect_crystal's_ballistic_conductance_per_fOhm_m2": {"lower CoSi2": 0.821, "upper IrAl": 0.311}, "percent_of_channels_reflected": {"lower CoSi2": 84.1, "upper IrAl": 58.2}, "percent_that_must_reflect_for_want_of_a_channel_at_the_same_wavevector_of_this_cell": {"lower CoSi2": 62.0, "upper IrAl": 0.0}, "change_in_the_resistance_on_every_other_k_point_percent": -6.3}}, "range_across_methods_as_percent_of_their_mean": 27.8, "what_it_adds_to_a_via_of_10_by_10_nm_in_r²SCAN_ohm": 55.7, "specific_resistance_if_the_join_scattered_every_electron_at_random_from_r²SCAN's_leads_fOhm_m2": 2.2}, "adhesion": {"lower CoSi2 | upper IrAl": {"work_of_adhesion_J_m2": {"r²SCAN": 2.66, "PBEsol": 2.82, "RPBE": 2.12}, "work_functions_of_the_parted_faces_in_r²SCAN_eV": {"lower half": 5.14, "upper half": 5.09}}}, "with_copper_for_comparison": {"Cu(111) | Si-terminated CoSi2(111)": {"specific_resistance_fOhm_m2": {"r²SCAN": 1.72, "PBEsol": 1.65, "LAK": 1.78}, "work_of_adhesion_J_m2": {"r²SCAN": 2.65, "PBEsol": 2.8, "RPBE": 1.95}}, "Cu(111) | IrAl(110)": {"specific_resistance_fOhm_m2": {"r²SCAN": 5.2, "PBEsol": 4.75, "LAK": 6.27, "PBEsol+SOC": 5.09}, "work_of_adhesion_J_m2": {"r²SCAN": 3.13, "PBEsol": 3.31, "RPBE": 2.43}}}, "bonds_and_charges_in_r²SCAN": {"lower CoSi2 | upper IrAl": {"spacing_of_the_two_first_layers_A": 2.09, "their_ranges_of_heights_A": [0.14, 0.32], "pairs_of_the_two_materials": {"Si-Al": {"shortest_A": 2.41, "within_2.78_A": {"per_nm2": 8.0, "mean_A": 2.58}}, "Si-Ir": {"shortest_A": 2.31, "within_3.02_A": {"per_nm2": 11.0, "mean_A": 2.58}}, "Co-Al": {"shortest_A": 2.61, "within_3.01_A": {"per_nm2": 8.0, "mean_A": 2.82}}, "Co-Ir": {"shortest_A": 2.76, "within_3.25_A": {"per_nm2": 9.0, "mean_A": 2.92}}}, "atoms_at_the_interface": {"lower CoSi2": {"Si": {"atoms": 8, "mean_bader_charge_e": 0.47}}, "upper IrAl": {"Ir": {"atoms": 8, "mean_bader_charge_e": -2.29}, "Al": {"atoms": 8, "mean_bader_charge_e": 2.22}}}}, "the leads' deeper relaxed planes": {"lower CoSi2": {"Si": {"atoms": 24, "mean_bader_charge_e": 0.54}, "Co": {"atoms": 8, "mean_bader_charge_e": -1.1}}, "upper IrAl": {"Ir": {"atoms": 16, "mean_bader_charge_e": -2.29}, "Al": {"atoms": 16, "mean_bader_charge_e": 2.33}}}, "net_bader_charge_e_per_nm2": {"lower CoSi2": 0.2, "upper IrAl": -0.2}}, "structure": {"about": "The relaxed slab. Its first 48 atoms and its next 32 are perfect crystal, which the lower and the upper lead continue.", "cell_A": [[9.9366, 0.0, 0.0], [-1.6129, 10.0271, 0.0], [0.0, 0.0, 35.0]], "atoms_A": [["Si", 6.95, 8.299, 11.05], ["Si", 9.2, 2.032, 11.05], ["Si", -0.099, 5.792, 11.05], ["Si", 0.538, 9.552, 11.05], ["Si", 2.788, 3.285, 11.05], ["Si", 3.426, 7.045, 11.05], ["Si", 5.676, 0.778, 11.05], ["Si", 6.313, 4.539, 11.05], ["Co", 5.568, 6.608, 10.3], ["Co", 7.818, 0.341, 10.3], ["Co", 8.455, 4.101, 10.3], ["Co", -0.844, 7.861, 10.3], ["Co", 1.406, 1.594, 10.3], ["Co", 2.043, 5.354, 10.3], ["Co", 2.68, 9.115, 10.3], ["Co", 4.931, 2.848, 10.3], ["Si", 7.71, 6.17, 9.55], ["Si", -1.589, 9.93, 9.55], ["Si", 0.661, 3.663, 9.55], ["Si", 1.298, 7.423, 9.55], ["Si", 3.548, 1.156, 9.55], ["Si", 4.186, 4.917, 9.55], ["Si", 4.823, 8.677, 9.55], ["Si", 7.073, 2.41, 9.55], ["Si", 7.82, 0.333, 7.999], ["Si", 8.457, 4.093, 7.999], ["Si", -0.842, 7.853, 7.999], ["Si", 1.408, 1.586, 7.999], ["Si", 2.045, 5.346, 7.999], ["Si", 2.682, 9.106, 7.999], ["Si", 4.932, 2.839, 7.999], ["Si", 5.57, 6.6, 7.999], ["Co", 4.825, 8.669, 7.25], ["Co", 7.075, 2.402, 7.25], ["Co", 7.712, 6.162, 7.25], ["Co", -1.587, 9.922, 7.25], ["Co", 0.663, 3.655, 7.25], ["Co", 1.3, 7.415, 7.25], ["Co", 3.55, 1.148, 7.25], ["Co", 4.187, 4.909, 7.25], ["Si", 6.967, 8.231, 6.5], ["Si", 9.217, 1.964, 6.5], ["Si", -0.082, 5.724, 6.5], ["Si", 0.555, 9.484, 6.5], ["Si", 2.805, 3.217, 6.5], ["Si", 3.442, 6.978, 6.5], ["Si", 5.692, 0.711, 6.5], ["Si", 6.33, 4.471, 6.5], ["Ir", 5.461, 4.615, 25.465], ["Ir", 7.34, 8.375, 25.465], ["Ir", 0.896, 2.108, 25.465], ["Ir", 2.775, 5.868, 25.465], ["Ir", 4.654, 9.628, 25.465], ["Ir", 8.146, 3.361, 25.465], ["Ir", 0.089, 7.121, 25.465], ["Ir", 3.581, 0.854, 25.465], ["Al", 7.743, 5.868, 25.465], ["Al", -0.314, 9.628, 25.465], ["Al", 3.178, 3.361, 25.465], ["Al", 5.057, 7.121, 25.465], ["Al", 8.55, 0.854, 25.465], ["Al", 0.492, 4.615, 25.465], ["Al", 2.372, 8.375, 25.465], ["Al", 5.864, 2.108, 25.465], ["Ir", 6.4, 6.495, 27.595], ["Ir", -0.044, 0.228, 27.595], ["Ir", 1.835, 3.988, 27.595], ["Ir", 3.715, 7.748, 27.595], ["Ir", 7.207, 1.481, 27.595], ["Ir", -0.85, 5.241, 27.595], ["Ir", 1.029, 9.001, 27.595], ["Ir", 4.521, 2.734, 27.595], ["Al", -1.254, 7.748, 27.595], ["Al", 2.239, 1.481, 27.595], ["Al", 4.118, 5.241, 27.595], ["Al", 5.997, 9.001, 27.595], ["Al", -0.447, 2.734, 27.595], ["Al", 1.432, 6.495, 27.595], ["Al", 4.924, 0.228, 27.595], ["Al", 6.804, 3.988, 27.595], ["Si", 8.48, 4.194, 17.002], ["Si", -0.775, 8.124, 16.904], ["Si", 1.208, 1.566, 17.012], ["Si", 2.085, 5.305, 16.931], ["Si", 2.712, 9.013, 17.043], ["Si", 4.905, 2.967, 16.917], ["Si", 5.474, 6.62, 17.017], ["Si", 7.81, 0.461, 16.994], ["Co", 7.047, 2.55, 16.455], ["Co", 7.804, 6.34, 16.7], ["Co", 8.262, 10.003, 16.214], ["Co", 0.64, 3.646, 16.429], ["Co", 1.29, 7.475, 16.43], ["Co", 3.475, 1.118, 16.875], ["Co", 4.177, 4.971, 16.191], ["Co", 4.829, 8.702, 16.461], ["Si", 9.147, 2.059, 15.564], ["Si", -0.078, 5.798, 15.653], ["Si", 0.569, 9.619, 15.597], ["Si", 2.775, 3.213, 15.641], ["Si", 3.415, 7.05, 15.583], ["Si", 5.644, 0.79, 15.713], ["Si", 6.374, 4.615, 15.657], ["Si", 6.923, 8.271, 15.627], ["Si", 7.717, 6.263, 14.189], ["Si", -1.617, 10.011, 13.999], ["Si", 0.636, 3.722, 14.101], ["Si", 1.283, 7.498, 14.098], ["Si", 3.545, 1.215, 14.14], ["Si", 4.161, 4.981, 13.957], ["Si", 4.802, 8.741, 14.121], ["Si", 7.044, 2.499, 14.12], ["Co", 6.339, 4.585, 13.383], ["Co", 6.937, 8.288, 13.362], ["Co", 9.172, 2.071, 13.319], ["Co", -0.112, 5.811, 13.389], ["Co", 0.564, 9.591, 13.352], ["Co", 2.786, 3.252, 13.381], ["Co", 3.409, 7.066, 13.331], ["Co", 5.653, 0.793, 13.419], ["Si", 8.453, 4.137, 12.593], ["Si", -0.838, 7.884, 12.608], ["Si", 1.387, 1.616, 12.581], ["Si", 2.019, 5.352, 12.596], ["Si", 2.689, 9.138, 12.591], ["Si", 4.948, 2.866, 12.597], ["Si", 5.56, 6.63, 12.588], ["Si", 7.787, 0.351, 12.608], ["Ir", 1.083, 8.988, 18.937], ["Ir", 4.515, 2.7, 19.179], ["Ir", 6.35, 6.418, 19.175], ["Ir", 0.042, 0.224, 18.965], ["Ir", 1.759, 4.081, 19.058], ["Ir", 3.749, 7.77, 19.038], ["Ir", 7.273, 1.45, 19.111], ["Ir", 8.94, 5.192, 19.137], ["Al", 5.0, 0.273, 19.136], ["Al", 6.753, 3.905, 19.023], ["Al", 8.562, 7.671, 19.189], ["Al", 2.323, 1.503, 19.183], ["Al", 4.095, 5.19, 18.868], ["Al", 5.986, 8.941, 19.045], ["Al", -0.406, 2.721, 19.03], ["Al", 1.335, 6.533, 19.025], ["Ir", 3.583, 0.826, 21.257], ["Ir", 5.43, 4.596, 21.241], ["Ir", 7.336, 8.386, 21.245], ["Ir", 0.896, 2.095, 21.219], ["Ir", 2.772, 5.885, 21.174], ["Ir", 4.681, 9.641, 21.255], ["Ir", 8.148, 3.344, 21.258], ["Ir", 0.088, 7.128, 21.209], ["Al", 5.889, 2.106, 21.229], ["Al", 7.73, 5.842, 21.257], ["Al", -0.308, 9.62, 21.143], ["Al", 3.141, 3.382, 21.186], ["Al", 5.034, 7.121, 21.194], ["Al", 8.587, 0.848, 21.158], ["Al", 0.478, 4.616, 21.171], ["Al", 2.378, 8.375, 21.132], ["Ir", 4.509, 2.727, 23.34], ["Ir", 6.393, 6.494, 23.338], ["Ir", -0.039, 0.231, 23.329], ["Ir", 1.83, 3.99, 23.32], ["Ir", 3.712, 7.744, 23.321], ["Ir", 7.212, 1.48, 23.352], ["Ir", -0.841, 5.247, 23.34], ["Ir", 1.029, 8.991, 23.323], ["Al", 6.795, 3.985, 23.352], ["Al", -1.249, 7.753, 23.358], ["Al", 2.233, 1.473, 23.361], ["Al", 4.107, 5.24, 23.341], ["Al", 6.0, 9.003, 23.369], ["Al", 9.485, 2.733, 23.358], ["Al", 1.442, 6.495, 23.338], ["Al", 4.928, 0.219, 23.368]]}, "run_times": ["r²SCAN relaxation of a bulk crystal, in our DFT code, 2 runs (2 to 3 atoms): 5 to 9 s each on 16 vCPUs (AMD EPYC).", "r²SCAN relaxation of the bulk crystals on their common plane lattice, in our DFT code (3 atoms): 276 s on 16 vCPUs (Intel Xeon).", "search for the stack's forms with the learned potentials PET-MAD-XS and PET-MAD, 2 runs (176 atoms): 901 to 1,183 s each on 16 vCPUs (AMD EPYC).", "r²SCAN relaxation of the stack, in our DFT code, 6 runs (174 to 176 atoms): 238 to 739 s each on 32 vCPUs (AMD EPYC, AMD EPYC 9755, Intel Xeon).", "r²SCAN single point of a strained bulk crystal, in our DFT code (2 atoms): 141 s on 16 vCPUs (Intel Xeon).", "r²SCAN single point, in our DFT code (176 atoms): 1,547 s on 32 vCPUs (Intel Xeon).", "r²SCAN relaxation of one of the parted halves, in our DFT code, 2 runs (80 to 96 atoms): 108 to 178 s each on 16 vCPUs (AMD EPYC, Intel Xeon).", "r²SCAN single point, in our DFT code, 2 runs (80 to 96 atoms): 1,207 to 4,268 s each on 16 vCPUs (Intel Xeon).", "PBEsol relaxation of a bulk crystal, in our DFT code, 2 runs (2 to 3 atoms): 5 to 21 s each on 16 vCPUs (AMD EPYC, Intel Xeon).", "PBEsol single point, in our DFT code, 2 runs (80 to 96 atoms): 702 to 1,265 s each on 16 vCPUs (Intel Xeon).", "RPBE relaxation of a bulk crystal, in our DFT code, 2 runs (2 to 3 atoms): 14 to 15 s each on 16 vCPUs (AMD EPYC, Intel Xeon).", "RPBE single point, in our DFT code, 2 runs (80 to 96 atoms): 598 to 1,221 s each on 16 vCPUs (Intel Xeon).", "PBEsol single point, in our DFT code (176 atoms): 631 s on 32 vCPUs (AMD EPYC).", "RPBE single point, in our DFT code (176 atoms): 712 s on 32 vCPUs (AMD EPYC).", "r²SCAN transmission in our DFT code, 2 runs (328 atoms): 168 to 845 s each on one H100.", "PBEsol transmission in our DFT code (328 atoms): 105 s on one H100.", "LAK transmission in our DFT code (328 atoms): 174 s on one H100.", "PBEsol+SOC transmission in our DFT code (328 atoms): 928 s on one H100.", "transmission in our DFT code, with no result as it passed its time limit: 7,204 s on one H100.", "PBEsol+SOC transmission in our DFT code, in which at least one calculation stopped for want of memory: 362 s on 32 vCPUs (Intel Xeon)."]}